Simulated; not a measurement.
{"formula": "Rb2USi4O12", "space_group": "P-1", "property": "lattice thermal conductivity", "of": {"temperature_K": 600}, "method": {"name": "the phonons' Boltzmann equation with three-phonon, four-phonon and isotope scattering, and wave-like tunnelling between branches, on forces from r²SCAN", "program": "The DFT code, phono3py 4.13 and FourPhonon 1.3, with our own scripts for the force constants", "known_error": "In our tests near 300 K, some in PBEsol, crystals that were too anharmonic for this method or had imaginary modes came out at 0.3 to 4 times the measured value."}, "notes": ["An element's sites are numbered in the order in which the structure lists them.", "Wavevectors q are in the reciprocal axes of the conventional cell.", "The vibrations are calculated without spin–orbit coupling, which can shift them with such heavy atoms.", "The remaining notes are on the crystal's structure and ground state.", "Where empty 5f levels set the gap, that in r²SCAN can be far narrower than a hybrid functional's, and we haven't tested it against measurement.", "With spin–orbit coupling a gap in r²SCAN is usually too narrow, so it needn't be nearer the real one than the gap without."], "caution": "Some of these results are doubtful; see the notes after them.", "values": {"conductivity_W_per_m_K": null}, "structure": {"cell": {"a": 6.826, "b": 8.348, "c": 11.243, "alpha": 72.92, "beta": 88.63, "gamma": 77.51}, "sites": [["Rb", "2i", 0.1788, 0.2302, 0.3538], ["Rb", "2i", 0.199, 0.1859, 0.993], ["U", "2i", 0.3214, 0.7853, 0.8278], ["Si", "2i", 0.0327, 0.8211, 0.289], ["Si", "2i", 0.2995, 0.7442, 0.5174], ["Si", "2i", 0.3233, 0.3636, 0.6232], ["Si", "2i", 0.3819, 0.6313, 0.1689], ["O", "2i", 0.0536, 0.0083, 0.8208], ["O", "2i", 0.148, 0.2597, 0.6377], ["O", "2i", 0.1408, 0.6462, 0.8598], ["O", "2i", 0.1639, 0.8611, 0.3922], ["O", "2i", 0.1693, 0.6723, 0.2373], ["O", "2i", 0.2189, 0.5661, 0.5674], ["O", "2i", 0.2764, 0.8441, 0.6187], ["O", "2i", 0.3718, 0.758, 0.0299], ["O", "2i", 0.4266, 0.4309, 0.1788], ["O", "2i", 0.4423, 0.3277, 0.7532], ["O", "2i", 0.4675, 0.3058, 0.5193], ["O", "2i", 0.496, 0.0783, 0.2023]], "relaxed_in": "r²SCAN", "starting_structure": "a measured one from the Crystallography Open Database"}, "ground_state": {"method": "r²SCAN", "program": "dft", "energy_above_hull_meV_per_atom": 0, "magnetic_order": "none"}, "notes_on_the_results": {"notes": ["The conductivity isn't settled, since at 600 K the calculated widths of its phonons are on average 12.1% of their frequencies, and we trust this perturbation theory only up to 8%. Without four-phonon scattering, whose calculated rates are unsure once they are so high, the mean width would be 6.4%. The fitted force constants give no imaginary phonon.", "The solution itself came to 0.80 W/(m K), as a mean over directions. That and the figures below may be far off, and count as no values. In our tests, crystals that were too anharmonic mostly came out at 0.4 to 0.9 times their measured conductivities, but CuI at 4 times. The force constants were fitted to the forces in 142 randomly displaced supercells, with Born charges found by perturbation theory with r²SCAN.", "By direction, the solution came to 0.97 W/(m K) along a, 0.64 along b and 0.80 along c.", "The heat capacity is 2.31 MJ/(m³ K). In displacements as large as classical thermal motion's, the cubic forces are 20% of the harmonic ones. The strongest bonds set that figure, which says little of a loosely held atom. Over all the modes, most of which carry little heat, the phonons' widths are on average 12.1% of their frequencies, and would be 6.4% without four-phonon scattering. Four-phonon collisions make 32% of the scattering of those that carry the heat.", "Half of the heat is carried by phonons below 220 cm⁻¹, and nine tenths below 747, in a spectrum that reaches 1182 and whose widest gap runs from 856 to 929. Half is carried by free paths of over 0.40 nm, in modes that hold 8.9% of the heat capacity. Half is carried by phonons that are faster than 1.4 km/s, and half by those that live longer than 0.31 ps. These medians follow whichever modes still carry the heat, so more scattering can raise them.", "By frequency, in steps of 100 cm⁻¹ from zero, the shares of the heat are 35, 12, 11, 7, 9, 6, 7, 4, 2 and 2%, with 5% above 1000. By branch, counted from the lowest at each wavevector, the first 6 carry 5, 9, 4, 4, 2 and 2%, and the other 108 together 75%.", "These are the 8 modes with the largest shares of the heat on this mesh of 105 wavevectors, each with its number of equivalent wavevectors, its frequency, speed and lifetime, and their joint share: branch 2 at q = (1/7, 0, 0), ×2, 20 cm⁻¹, 2.7 km/s, 3.6 ps, 2.8%; branch 2 at q = (0, 1/5, 0), ×2, 17 cm⁻¹, 2.3 km/s, 3.2 ps, 2.2%; branch 2 at q = (1/7, 0, −1/3), ×2, 29 cm⁻¹, 2.3 km/s, 1.9 ps, 1.3%; branch 1 at q = (1/7, 0, 0), ×2, 16 cm⁻¹, 2.1 km/s, 2.5 ps, 1.2%; branch 2 at q = (1/7, 1/5, 0), ×2, 20 cm⁻¹, 1.8 km/s, 2.8 ps, 1.1%; branch 1 at q = (0, 1/5, 0), ×2, 14 cm⁻¹, 1.9 km/s, 1.6 ps, 0.7%; branch 1 at q = (0, 0, 1/3), ×2, 20 cm⁻¹, 1.5 km/s, 1.6 ps, 0.6%; branch 3 at q = (0, 1/5, 0), ×2, 27 cm⁻¹, 2.0 km/s, 1.1 ps, 0.6%. The modes nearest Γ also stand for the longer waves that the mesh misses, so their shares, and those of the lowest frequencies, depend on the mesh. The four-phonon rates are sampled at random, so the lifetime and share of a mode that is scattered mostly that way can be far off.", "It would be 15% higher without four-phonon scattering, the same with one isotope of each element, and the same by relaxation times, which treat every collision as resisting the flow. Tunnelling between modes gives 78% of it, or 0.63 W/(m K), which is left out of the shares of the heat above. In grains of 100 nm, whose walls scatter every phonon, it is 0.80 W/(m K), or 100% as much. That includes 0.63 W/(m K) of tunnelling, which was calculated again with the walls' scattering added to the modes' widths. Of the heat in those grains, tunnelling aside, half is carried below 224 cm⁻¹ and nine tenths below 748, and the lowest three branches carry 17%. With tunnelling, the conductivity within such a grain is 0.97 W/(m K) along a, 0.64 along b and 0.80 along c. Tunnelling isn't calculated again for the mean values without four-phonon scattering and with one isotope of each element, but is held at 0.63 W/(m K).", "By the fitted force constants, the lowest optical mode at Γ is 28 cm⁻¹, with 90% of its kinetic energy on Rb (85% on Rb2); and the lowest mode of the waves that double the cell, at q = (0, 1/2, 1/2), is 23 cm⁻¹, with 69% of its kinetic energy on Rb (67% on Rb2) and 20% on O. Under 40 cm⁻¹ the fit can be off by tens of cm⁻¹, and can hide a weak instability. A mode can be low because its atoms are heavy, so these shares needn't show which atom is held most loosely.", "At 600 K its phonons are strongly damped. Heat then also shifts their frequencies, which is left out, and can change the value by a third or more.", "A separate calculation of its harmonic spectrum, by frozen waves, found no imaginary mode at its own wavevectors."]}, "run_times": {"this_property": ["Drawing of randomly displaced supercells: 7 s on 4 vCPUs (AMD EPYC).", "r²SCAN single point, 142 runs: from 10 s (114 atoms, 2 k-points) to 96 s (190 atoms, 4 k-points) on 16 vCPUs (Intel Xeon), summing to 71 min.", "r²SCAN single point, 4 runs (114 atoms, 1 k-point): 48 to 55 s each on 4 vCPUs (Intel Xeon), summing to 3.4 min.", "r²SCAN DFPT permittivity and Born charges with their ground state (38 atoms, 24 k-points, 32-point k-mesh for the field's response in a reduced basis): 9.4 min on 16 vCPUs (Intel Xeon).", "phono3py and FourPhonon, phonon Boltzmann transport with three-phonon scattering and randomly sampled four-phonon processes, after a fit of force constants to given forces (38 atoms, 105 three-phonon q-points): 46 min on 32 vCPUs (Intel Xeon).", "Together these used 46 vCPU-hours."]}}